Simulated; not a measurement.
{"formula": "AlCr2VS6", "space_group": "R3", "property": "orbital make-up of the electronic states", "method": {"name": "r²SCAN, with Löwdin's projections of the states", "program": "our DFT code", "known_error": "In our tests on 61 crystals, our DFT code and VASP agreed within 0.05 eV on a centre and 1 point on a share nine times in ten, but another choice of orbitals often changes a share by 10 to 60% of itself, and typically moves a centre by 0.1 eV, or by 0.3 for an early metal's d and 0.7 for a metal's p."}, "notes": ["Our DFT code projects the states on free atoms' orbitals, made orthogonal by Löwdin's method, and our own script averages over energy, so counts and shares are approximate.", "A shell's centre is the mean energy of the middle 80% of its filled states, over all its element's atoms, and its marks are the means around their 10% and 90% points. Its count includes its share of the bonds, so a formally empty shell has one too.", "Energies are from the valence-band top, and states are counted down to −17 eV. A shell may have gaps between its marks, so its centre is a mean and needn't be a level. Weight in a distant band can pull a mark far out, and the centre too.", "The shares of the highest filled and the lowest empty state are means over any states that are degenerate with them. Those within 0.3 eV can differ, since a flatter band nearby can outweigh that state.", "The rest of the states lies in shells that aren't named, such as most elements' outer s, or in no orbital, as between the atoms. Most metals' empty p shells aren't projected on, so their neighbours' counts and shares take in part of that weight.", "The remaining notes are on the crystal's structure and ground state.", "r²SCAN can choose the wrong magnetic order, or give one to a crystal that really has none."], "caution": "The crystal's structure or ground state is in some doubt; see the notes after the results.", "values": {"filled_shells": {"Al 3p": {"electrons_per_atom": 1.7, "centre_eV": null, "lower_mark_eV": null, "upper_mark_eV": -2.3}, "Cr 3d": {"electrons_per_atom": 4.7, "centre_eV": -2.45, "lower_mark_eV": -5.6, "upper_mark_eV": -0.9}, "V 3d": {"electrons_per_atom": 3.6, "centre_eV": -1.9, "lower_mark_eV": -5.6, "upper_mark_eV": -0.2}, "S 3p": {"electrons_per_atom": 4.7, "centre_eV": -3.23, "lower_mark_eV": -5.6, "upper_mark_eV": -1.1}}, "shares_within_0.3_eV_of_the_valence_band_top_percent": {"V 3d": 56, "S 3p": 30, "Cr 3d": 9, "Al 3p": 1, "the rest": 4}, "shares_within_0.3_eV_of_the_conduction_band_bottom_percent": {"V 3d": 71, "S 3p": 14, "Cr 3d": 10, "Al 3p": 1, "the rest": 4}, "shares_of_the_highest_filled_state_percent": {"V 3d": 53, "S 3p": 36, "Cr 3d": 5, "Al 3p": 1, "the rest": 4}, "shares_of_the_lowest_empty_state_percent": {"V 3d": 84, "S 3p": 7, "Cr 3d": 1, "the rest": 8}, "other_spins_edge_below_the_valence_band_top_eV": 0.31, "other_spins_edge_above_the_conduction_band_bottom_eV": 0.62, "top_and_bottom_have_opposite_spins": false}, "structure": {"cell": {"a": 6.058, "c": 16.298}, "sites": [["Al", "3a", 0, 0, 0], ["Cr", "3a", 0, 0, 0.1912], ["Cr", "3a", 0, 0, 0.6919], ["V", "3a", 0, 0, 0.5028], ["S", "9b", 0.0008, 0.6916, 0.0952], ["S", "9b", 0.0215, 0.3548, 0.2632]], "relaxed_in": "r²SCAN", "starting_structure": "a calculated one from the Alexandria database"}, "ground_state": {"method": "r²SCAN", "program": "our DFT code", "energy_above_hull_meV_per_atom": 49, "magnetic_order": "ferromagnetic"}, "notes_on_the_results": {"notes": ["Part of Al 3p lies far down, among the s bands, which pull its lower mark down to −13.5 eV, and can pull its centre too, which comes out at −8.03 eV, so neither is given as a value.", "The remaining notes are on the crystal's structure and ground state.", "Without a U, the gap in r²SCAN of a compound with moments on an open d shell can be several times too narrow."]}, "run_times": {"this_property": ["Our DFT code, r²SCAN single point with density of states (10 atoms, 6×6×6 k-mesh, 11×11×11 k-mesh for the density of states, spin-polarised): 49 s on 16 vCPUs (AMD EPYC)."]}}